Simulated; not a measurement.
{"formula": "InAs", "space_group": "F-43m", "property": "the optical frequencies, with the atoms that move in each", "method": {"name": "lattice dynamics at Γ, starting from the crystal as relaxed in HSE06", "program": "our DFT code", "run_in": "HSE06", "as_run": ["Our DFT code calculated the vibrations at Γ by perturbation theory in HSE06, for the relaxed crystal."], "in_general": "The harmonic frequencies at the zone centre of the primitive cell are calculated in the ground state's own method and magnetic order, for a metal or an insulator. They leave out the longitudinal shift, anharmonicity and the rest of the zone, so they can't show that a crystal is stable. Against 15 or more crystals' measurements, r²SCAN's and HSE06's highest frequency was typically 2 or 3% off, more if soft. Our DFT code gives the force constants, or VASP the forces on displaced atoms, from which our own scripts take them. The scripts impose the crystal's symmetry and the acoustic sum rule, and find the modes."}, "notes": ["Our DFT code calculated the vibrations at Γ by perturbation theory in HSE06, for the relaxed crystal."], "values": {"lowest_optical_vibration_at_Γ_in_cm⁻¹": 213, "highest_vibration_at_Γ_without_the_longitudinal_shift_in_cm⁻¹": 213}, "structure": {"cell": {"a": 6.109}, "sites": [["In", "4a", 0, 0, 0], ["As", "4c", 0.25, 0.25, 0.25]], "relaxed_in": "HSE06", "starting_structure": "a measured one from the Crystallography Open Database"}, "notes_on_the_results": {"notes": ["Optical vibrations at Γ in cm⁻¹: 213 (×3). Its kinetic energy is 61% As and 39% In. In a polar crystal these are the transverse frequencies.", "Each element's frequency in cm⁻¹, if one of its atoms moved in every primitive cell, all in step, with the other atoms held, as a root mean square over sites and directions: In 134 and As 166. The root mean square of all the frequencies at Γ, with the three acoustic ones as zero, is 151 cm⁻¹."]}, "run_times": {"this_calculation": ["Our DFT code, HSE06 DFPT Γ-point phonons with their ground state (2 atoms, 9×9×9 k-mesh): 2.0 min on 32 vCPUs (Intel Xeon)."]}}